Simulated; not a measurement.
{"formula": "La4In3Sn", "space_group": "I4/mmm", "property": "relaxed structure and formation energy", "method": {"name": "r²SCAN", "program": "dft", "known_error": "On alloys and other crystals with few anions or none in our tests, it missed measured formation enthalpies by 0.05 eV per atom and volumes by 1.5% on average. Its competing phases and elements may have used any of our builds. Put on one zero, their energies agreed within 0.13 meV per atom in nine of ten, but about one magnetic run in fifty ended in another state."}, "notes": ["A learned potential took the relaxation's first steps, and DFT finished it. No distortion of lower symmetry was looked for, except any that an order of spins or orbitals brings, so the crystal may be unstable against one.", "The values with spin–orbit coupling rest on a further run, with no atom moved. All the others leave it out.", "The hull is built from a list of measured and predicted phases of these elements, in the same method. Most of those were relaxed by a learned potential and then loosely by DFT, which in a few left the potential's cell as it was.", "The states at the Fermi level are averaged over about 0.1 eV.", "A label such as In1 counts that element's sites, in the structure's order.", "The formation energy is relative to double hcp La, tetragonal In and grey Sn.", "r²SCAN puts grey tin, the reference for Sn, about 0.1 eV per atom too far below white tin, the metal (against the real difference in Mehl et al., arXiv:2010.07168). So a metal's formation energy can be about 0.1 eV too high for each Sn atom, as our fit to measured intermetallics also finds, with a wide scatter. That changes its energy above the hull only where elemental Sn is a competing phase."], "caution": "Some of these results are doubtful; see the notes after them.", "values": {"formation_energy_eV_per_atom": -0.672, "energy_above_hull_meV_per_atom": 72, "cohesive_energy_eV_per_atom": 3.94, "band_gap_eV": 0.0, "states_at_fermi_level_per_eV_per_atom": 0.45, "unenhanced_sommerfeld_coefficient_mJ_per_K2_per_mol_of_atoms": 1.05, "density_g_per_cm3": 6.83, "volume_Å3_per_atom": 30.95, "magnetic_order": "none", "formation_energy_with_spin_orbit_eV_per_atom": -0.677, "band_gap_with_spin_orbit_eV": 0.0, "states_at_fermi_level_with_spin_orbit_per_eV_per_atom": 0.46, "dimensions_of_bonding": 3, "is_polar": false, "nearest_neighbours_Å": {"La–In": 3.4, "La–Sn": 3.42}, "neighbours": {"La": "6 In (2 at 3.40, 2 at 3.42 and 2 at 3.46 Å), 2 Sn at 3.42 Å and 6 La (1 at 3.87, 1 at 3.90 and 4 at 3.99 Å)", "In1": "8 La at 3.42 Å", "In2": "8 La (4 at 3.40 and 4 at 3.46 Å)", "Sn": "8 La at 3.42 Å [cube]"}, "shortest_distances_of_other_pairs_Å": {"In–In": 3.83, "In–Sn": 3.94}, "lowest_mixture_of_other_formulas": [{"formula": "LaIn", "space_group": "I4/mmm", "share_of_atoms": 0.542, "formation_energy_eV_per_atom": -0.66, "structure_is_from": "our own calculations"}, {"formula": "La4Sn3", "space_group": "I-43d", "share_of_atoms": 0.292, "formation_energy_eV_per_atom": -0.931, "structure_is_by_analogy": true}, {"formula": "La3In5", "space_group": "Cmcm", "share_of_atoms": 0.167, "formation_energy_eV_per_atom": -0.686, "structure_is_by_analogy": true}], "energy_above_that_mixture_meV_per_atom": 72}, "structure": {"cell": {"a": 5.645, "c": 15.541}, "sites": [["La", "8g", 0, 0.5, 0.1247], ["In", "2a", 0, 0, 0], ["In", "4e", 0, 0, 0.2465], ["Sn", "2b", 0, 0, 0.5]], "relaxed_in": "r²SCAN", "before_relaxation": {"source": "a calculated one from the Alexandria database", "space_group": "I4/mmm", "cell": {"a": 5.61, "c": 15.687}, "sites": [["La", "8g", 0, 0.5, 0.1248], ["In", "2a", 0, 0, 0], ["In", "4e", 0, 0, 0.2471], ["Sn", "2b", 0, 0, 0.5]]}}, "notes_on_the_results": {"notes": ["In a separate calculation of its elastic constants at 0 K, a strain lowered the structure's energy, so it came out mechanically unstable. These values are for it undistorted.", "Another structure of this formula, one built by analogy with a form of La₄Pb₃Sn, in space group Pmm2, lies 56 meV per atom below the crystal. That structure has a formation energy of −0.727 eV per atom and 33.0 Å³ per atom, and is listed with 8 atoms in its primitive cell. On its own mesh of k-points, that structure's gap is zero in r²SCAN.", "No lower state came from starting with parallel spins."]}, "run_times": {"relaxation_and_ground_state": ["The learned potential PET-MAD, first guess at the structure, which DFT may not use (8 atoms): 13 s on 4 vCPUs (AMD EPYC).", "r²SCAN single point, 5 runs (8 atoms): from 8 s (147 k-points, light settings) to 18 s (392 k-points) on 4 vCPUs (AMD EPYC), summing to 69 s.", "r²SCAN relaxation (8 atoms, 147 k-points, 5 steps): 18 s on 4 vCPUs (AMD EPYC).", "r²SCAN single point with band energies (8 atoms, 200 k-points, bands at 99 k-points): 9 s on 16 vCPUs (AMD EPYC).", "r²SCAN single point with density of states (8 atoms, 75 k-points, 600-point k-mesh for the density of states): 18 s on 4 vCPUs (AMD EPYC).", "r²SCAN+SOC single point with density of states (8 atoms, 75 k-points, 600-point k-mesh for the density of states): 18 s on 16 vCPUs (AMD EPYC).", "Together these used 15 vCPU-minutes."]}}